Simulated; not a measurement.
{"formula": "BaV6O11", "space_group": "Cmcm", "property": "dielectric response", "method": {"name": "r²SCAN+U (U = 1 eV on V) finite displacements for the vibrations and the Born charges, by forces and Berry phases, and HSE06 perturbation theory for the electronic permittivity, at 0 K, in its magnetic order", "program": "dft", "known_error": "In our tests of this method on magnetic insulators in which HSE06 gave a value, most of them with a U, the electronic permittivity was typically 5% from the measured one (12 crystals, whose mean errors reached 10%), and the static one typically 7% (15, many measured at room temperature, whose mean errors reached 21%)."}, "notes": ["Perturbation theory here doesn't take r²SCAN with spin, so the electronic permittivity is HSE06's, on the same structure.", "The indices and the reflectance, at normal incidence, hold well below the gap and above the vibrations, and the polarisability is by Clausius and Mossotti's relation. A single permittivity is a mean over directions, and the single index and the reflectance follow from the mean electronic permittivity. The principal indices are listed lowest first, and the birefringence is their spread.", "Tensors have x along a and y in the plane of a and b, and a Born tensor is that of the atom at its site's listed position, with a row for each direction of the field. An element's sites are numbered in the structure's order.", "The listed frequencies are harmonic, at Γ and transverse, with each degenerate set given once. Stability away from Γ wasn't calculated.", "The remaining notes are on the crystal's structure and ground state.", "In our tests on oxides, the gap in r²SCAN with a U missed measured ones by 0.5 eV on average, and was about as often too wide as too narrow.", "r²SCAN+U can choose the wrong magnetic order, or give one to a crystal that really has none.", "With a U, an order of the d orbitals can distort a crystal far more than it really does."], "caution": "Some of these results are doubtful; see the notes after them.", "values": {"static_permittivity": 21.0, "electronic_permittivity": 6.57, "ionic_permittivity": 14.4, "refractive_index": 2.56, "principal_refractive_indices": [2.359, 2.613, 2.705], "birefringence": 0.345, "reflectance_below_the_gap": 0.192, "electronic_polarisability_Å3_per_formula_unit": 30.4, "static_permittivity_tensor": [[25.5, 0, 0], [0, 20.6, 0], [0, 0, 16.9]], "electronic_permittivity_tensor": [[6.83, 0, 0], [0, 7.32, 0], [0, 0, 5.57]], "born_charges_e": [{"site": "Ba", "mean": 2.98, "tensor": [[2.78, 0, 0], [0, 2.56, 0], [0, 0, 3.59]]}, {"site": "V1", "mean": 1.89, "tensor": [[3.36, 0, 0], [0, 0.54, 2.54], [0, 0.69, 1.75]]}, {"site": "V2", "mean": 2.91, "tensor": [[3.33, 0, 0], [0, 2.94, 0], [0, 0, 2.47]]}, {"site": "V3", "mean": 5.7, "tensor": [[6.72, -0.42, -0.2], [0.6, 7.32, -0.35], [-0.06, -1.0, 3.05]]}, {"site": "V4", "mean": 3.42, "tensor": [[3.82, 0, 0], [0, 2.05, 0.58], [0, 0.85, 4.37]]}, {"site": "O1", "mean": -2.12, "tensor": [[-1.29, 0, 0], [0, -2.77, 0], [0, 0, -2.31]]}, {"site": "O2", "mean": -2.12, "tensor": [[-2.43, 0, 0], [0, -2.32, -0.52], [0, 0.33, -1.6]]}, {"site": "O3", "mean": -2.33, "tensor": [[-3.59, 0, 0], [0, -1.56, -0.78], [0, 0.22, -1.83]]}, {"site": "O4", "mean": -2.63, "tensor": [[-3.12, 1.0, 0], [0.85, -2.01, 0], [0, 0, -2.76]]}, {"site": "O5", "mean": -2.43, "tensor": [[-2.74, 0.33, -1.14], [-0.84, -2.56, -0.25], [-0.19, 0.8, -2.0]]}], "infrared_active_frequencies_cm-1": [96, 107, 119, 120, 151, 163, 168, 174, 176, 190, 212, 217, 219, 221, 254, 258, 276, 279, 302, 309, 311, 342, 343, 353, 367, 367, 386, 393, 398, 400, 402, 428, 429, 432, 452, 462, 481, 484, 490, 532, 540, 546, 562, 573, 591, 604, 612, 667, 719], "permittivity_that_each_adds": [0.01, 0.09, 0.01, 0.18, 0.02, 0.47, 0.57, 0.44, 0.01, 0.6, 0.17, 0.23, 0.57, 0.36, 0.69, 0.81, 0.03, 1.18, 0.5, 0.77, 0.26, 0.01, 0.01, 0.41, 0.13, 0.1, 1.8, 0.78, 0.01, 0.2, 1.22, 0.05, 0.09, 0.29, 0.1, 0.04, 0.0, 0.13, 0.06, 0.37, 0.0, 0.0, 0.01, 0.12, 0.08, 0.0, 0.28, 0.17, 0.0], "other_optical_frequencies_cm-1": [88, 92, 92, 111, 149, 152, 172, 185, 186, 188, 214, 219, 231, 231, 259, 273, 274, 294, 309, 314, 333, 336, 341, 351, 353, 370, 374, 376, 387, 396, 396, 398, 404, 419, 420, 430, 444, 461, 467, 471, 472, 477, 479, 481, 483, 498, 533, 534, 542, 569, 572, 609, 610, 612, 667, 716], "highest_polar_longitudinal_frequency_cm-1": 740}, "structure": {"cell": {"a": 5.801, "b": 10.159, "c": 13.315}, "sites": [["Ba", "4c", 0, 0.1692, 0.25], ["V", "4a", 0, 0, 0], ["V", "4c", 0, 0.8341, 0.25], ["V", "8d", 0.25, 0.25, 0], ["V", "8f", 0, 0.4965, 0.6469], ["O", "4c", 0, 0.6529, 0.25], ["O", "8f", 0, 0.1716, 0.5847], ["O", "8f", 0, 0.3262, 0.0765], ["O", "8g", 0.2212, 0.4279, 0.25], ["O", "16h", 0.2429, 0.0885, 0.0783]], "relaxed_in": "r²SCAN+U (U = 1 eV on V)", "starting_structure": "a calculated one from the Materials Project"}, "ground_state": {"method": "r²SCAN+U", "program": "dft", "energy_above_hull_meV_per_atom": 10, "magnetic_order": "ferromagnetic"}, "notes_on_the_results": {"notes": ["Of the 14.4 that the ions add to the mean permittivity, 1.80 comes from the vibration at 386 cm⁻¹ (kinetic energy 77% O and 23% V), 1.22 from that at 402 cm⁻¹ (54% O and 46% V) and 1.18 from that at 279 cm⁻¹ (57% V and 41% O). The lowest vibration that adds 0.1 or more is at 120 cm⁻¹ (74% Ba and 18% V), and adds 0.18. The polar vibrations' mean frequency, weighted by what each adds and taken over inverse squares, is 261 cm⁻¹.", "The lowest optical vibration's kinetic energy is 69% V and 31% O, and the highest one's 98% O.", "Where the gap without exact exchange is narrow or closed, as it is here, HSE06's electronic permittivity can be far off.", "Whether it has a gap depends on its magnetic state, since it is a metal in at least one other that was tried.", "The structure's symmetry forbids piezoelectricity.", "A comparison in PBEsol, with a U of 2.4 eV on V, on the crystal relaxed again, gave no result. One of its runs stopped before its end. That relaxation, and any run in PBEsol with phonons or Berry phases, count in this record's times, but not in its values.", "The remaining notes are on the crystal's structure and ground state.", "The crystal's relaxation began in space group P6_3/mmc with 36 atoms in the primitive cell, and didn't keep that symmetry."]}, "run_times": {"this_property": ["r²SCAN+U finite-difference Γ-point phonons with their ground state (36 atoms, 147 k-points, spin-polarised): 2.3 h on 16 vCPUs (AMD EPYC).", "r²SCAN+U single point with Berry-phase polarisation, 37 runs (36 atoms, 147 k-points, spin-polarised): 5.2 to 29 min each on 16 vCPUs, summing to 7.9 h.", "HSE06 single point (36 atoms, 24 k-points, spin-polarised): 14 min on 16 vCPUs (AMD EPYC).", "HSE06 DFPT permittivity and Born charges with their ground state (36 atoms, 24 k-points, spin-polarised): 94 min on 32 vCPUs (AMD EPYC).", "PBEsol+U single point, 2 runs (36 atoms, 32 k-points, spin-polarised): 60 s to 2.3 min each on 4 vCPUs (AMD EPYC).", "PBEsol+U single point, 2 runs (36 atoms, spin-polarised): 55 s (128 k-points) and 4.9 min (32 k-points) on 16 vCPUs.", "PBEsol+U search for the lowest filling of the orbitals (36 atoms, 12 k-points, spin-polarised, light settings): 16 min on 4 vCPUs (AMD EPYC).", "PBEsol+U relaxation, 2 runs (36 atoms, spin-polarised): 63 s (147 k-points, 2 steps) and 2.0 min (75 k-points, 9 steps) on 16 vCPUs (AMD EPYC).", "PBEsol+U single point with band energies, 2 runs (36 atoms, 147 k-points, spin-polarised): 1.7 min (bands at 12 k-points) and 2.2 min (bands at 78 k-points) on 16 vCPUs (Intel Xeon).", "PBEsol+U DFPT Γ-point phonons, permittivity and Born charges with their ground state, unfinished (36 atoms, 147 k-points, spin-polarised): 88 min on 32 vCPUs (AMD EPYC).", "Together these used 269 vCPU-hours."]}}